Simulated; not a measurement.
{"formula": "ScPS4", "space_group": "P-1", "property": "core-level binding energy in X-ray photoemission", "of": {"line": "P 2p3/2"}, "method": {"name": "HSE06 without the valence electrons' spin–orbit coupling, with a core electron taken out of one atom in a supercell of 48 atoms, and the valence electrons relaxed (ΔSCF)", "program": "dft", "known_error": "In our tests without moments, this calculation in HSE06 missed 25 measured lines of B to Ti by 0.45 eV on average, mostly on the low side."}, "notes": ["The hole leaves the supercell charged. The DFT code adds 0.38 eV for its periodic images, with the electrons' permittivity of 4.4 to 6.5 that it gives in r²SCAN.", "Counted from the valence band's top, an energy tells as much of that top as of the atom's charge, and a spectrum that is counted from the Fermi level would lie higher.", "The energies are the calculation's own, with no measured line to set their scale. In the supercell, the DFT code's search for a lower state of the electrons was off. Satellites, vibrations and surfaces are left out.", "The remaining notes are on the crystal's structure and ground state.", "The gap in r²SCAN+rVV10 is typically 20 to 30% too narrow, by our tests."], "values": {"binding_energy_from_the_valence_band_top_eV": 130.64, "counted_from": "the valence band's top"}, "structure": {"cell": {"a": 6.199, "b": 6.452, "c": 6.679, "alpha": 85.72, "beta": 88.61, "gamma": 81.59}, "sites": [["Sc", "2i", 0.2056, 0.1967, 0.0648], ["P", "2i", 0.3095, 0.7653, 0.8086], ["S", "2i", 0.0835, 0.0285, 0.7451], ["S", "2i", 0.1161, 0.5366, 0.7827], ["S", "2i", 0.4031, 0.7817, 0.0998], ["S", "2i", 0.423, 0.2612, 0.3677]], "relaxed_in": "r²SCAN+rVV10", "starting_structure": "a calculated one from the Materials Project"}, "ground_state": {"method": "r²SCAN+rVV10", "program": "dft", "energy_above_hull_meV_per_atom": 0, "magnetic_order": "none"}, "notes_on_the_results": {"notes": ["The same calculation in plain r²SCAN gives 132.82 eV. Part of that difference is the core's own, and alike in all of the element's crystals.", "The energies include +0.05 eV, by which a finer search of the k-points moves their zero in the ground state's own functional."]}, "run_times": {"this_property": ["HSE06 single point (12 atoms, 32 k-points): 61 s on 16 vCPUs (AMD EPYC).", "r²SCAN DFPT permittivity and Born charges with their ground state (12 atoms, 90 k-points, 144-point k-mesh for the field's response in a reduced basis): 2.6 min on 16 vCPUs (Intel Xeon).", "pydefect, image-charge correction: 2 s on 4 vCPUs (AMD EPYC).", "HSE06 ΔSCF core-level binding energy from a ground state and a spin-polarised core-hole run (48 atoms, 8 k-points): 18 min on 32 vCPUs (AMD EPYC).", "r²SCAN+rVV10 single point (12 atoms, 32 k-points): 12 s on 4 vCPUs (Intel Xeon).", "r²SCAN single point (12 atoms, 32 k-points): 6 s on 4 vCPUs (Intel Xeon).", "r²SCAN ΔSCF core-level binding energy from a ground state and a spin-polarised core-hole run (48 atoms, 8 k-points): 35 s on 16 vCPUs (AMD EPYC).", "Together these used 11 vCPU-hours."]}}